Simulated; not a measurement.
{"formula": "CeV3(BO3)4", "space_group": "R32", "property": "refractive index and optical absorption", "method": {"name": "r²SCAN+U by independent particles, moved to HSE06's gap, without excitons, local fields, phonons or spin–orbit coupling", "program": "dft", "known_error": "We have no test on magnets, and in our tests on 54 other crystals with direct gaps over 1.2 eV, it missed the refractive index measured below the gap by 3% on average."}, "notes": ["Spin–orbit coupling, which is left out, splits a partly filled f shell, and may change the gap and this spectrum markedly.", "The onsets share the error of HSE06's gap. In our tests on 44 magnetic insulators of 3d metals, HSE06 missed the measured gap, mostly an edge of absorption, by 0.7 eV on average, and was usually too wide.", "The remaining notes are on the crystal's structure and ground state.", "In our tests on oxides, the gap in r²SCAN with a U missed measured ones by 0.5 eV on average, and was about as often too wide as too narrow.", "r²SCAN+U can choose the wrong magnetic order, or give one to a crystal that really has none."], "caution": "Some of these results are doubtful; see the notes after them.", "structure": {"cell": {"a": 9.636, "c": 7.657}, "sites": [["Ce", "3a", 0, 0, 0], ["V", "9d", 0.5536, 0, 0], ["B", "3b", 0, 0, 0.5], ["B", "9e", 0.444, 0, 0.5], ["O", "9e", 0.5877, 0, 0.5], ["O", "9e", 0.8565, 0, 0.5], ["O", "18f", 0.0269, 0.2164, 0.1864]], "relaxed_in": "r²SCAN+U (U = 1 eV on Ce and 1 eV on V)", "starting_structure": "a calculated one from the Alexandria database"}, "values": {"refractive_index_at_long_wavelengths": 1.86, "electronic_permittivity": 3.48, "refractive_index_at_589_nm": 1.9, "refractive_index_at_589_nm_by_polarisation": {"across c": 1.92, "along c": 1.85}, "birefringence_at_long_wavelengths": 0.066, "birefringence_at_589_nm": 0.066, "abbe_number": 36, "onset_of_direct_absorption_at_1_per_μm_eV": 2.97, "onset_above_band_gap_eV": 0.01, "onset_of_direct_absorption_at_10_per_μm_eV": 5.59, "direct_absorption_at_589_nm_per_μm": 0, "efficiency_of_an_ideal_solar_cell_0.5_μm_thick_by_direct_absorption_percent": 2.0}, "ground_state": {"method": "r²SCAN+U", "program": "dft", "energy_above_hull_meV_per_atom": 19, "magnetic_order": "antiferromagnetic"}, "notes_on_the_results": {"notes": ["Every transition is moved up by 2.04 eV, which makes the least direct gap 2.96 eV, as in HSE06. That is also its band gap.", "The transition across r²SCAN+U's least direct gap is forbidden or nearly so: its Kane energy 2|p|²/m is under 0.01 eV. No transition at that point up to 3.0 eV higher has a mean Kane energy of 1 eV.", "Some polarisation reaches 1 per μm at 2.96 eV, and each has done so by 3.07 eV. But they don't all reach it at once until 3.75 eV. By axis, it is first reached at 3.07 eV across c and 2.96 eV along c.", "Up to 10 eV, the mean ε₂, smoothed by 0.1 eV, has peaks of 0.37 at 3.8 eV and 4.1 at 9.5 eV.", "Sunlight (AM1.5G) offers 2.1 mA/cm² above the band gap of 2.96 eV, of which a film 500 nm thick on a mirror, with no reflection at its front, absorbs 0.8. With only the radiative loss of a perfect absorber with that gap, a film's efficiency would be 2.0%. That is as uncertain as the absorption near the edge.", "The shift exceeds the gap that it corrects, so the strength of the absorption near the edge is uncertain. Where that absorption is strong, the index is uncertain too, even at long wavelengths. In a magnet one shift for all transitions is crude, and those within an ion's own shell, which colour many such crystals, are missing. r²SCAN+U misplaces the f levels of Ce, so the transitions from or to them are unreliable."]}, "run_times": {"this_property": ["HSE06 single point with band energies, with its SCF unconverged (40 atoms, 3×3×3 k-mesh, bands at 3 k-points, spin-polarised): 1.9 min on 16 vCPUs (AMD EPYC).", "HSE06 single point with band energies, 2 runs (40 atoms, 3×3×3 k-mesh, bands at 3 k-points, spin-polarised): 8.5 to 19 min each on 16 vCPUs (AMD EPYC).", "PBEsol+U single point, 2 runs (40 atoms, 9 k-points, spin-polarised): 16 to 25 s each on 4 vCPUs (AMD EPYC).", "PBEsol+U search for the lowest filling of the orbitals (40 atoms, 9 k-points, spin-polarised, light settings): 2.4 min on 4 vCPUs (AMD EPYC).", "r²SCAN+U single point with independent-particle optics, 2 runs (40 atoms, 108 k-points, spin-polarised): 75 s (1 k-point for the optics, 103 empty bands) and 49 min (153 empty bands, k·p interpolation between the k-points) on 16 vCPUs (AMD EPYC).", "Together these used 21 vCPU-hours."]}}